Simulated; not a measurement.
{"formula": "La4Pd12P", "space_group": "I4mm", "property": "relaxed structure and formation energy", "method": {"name": "r²SCAN", "program": "dft", "known_error": "On alloys and other crystals with few anions or none in our tests, it missed measured formation enthalpies by 0.05 eV per atom and volumes by 1.5% on average. Its competing phases and elements may have used any of our builds. Put on one zero, their energies agreed within 0.13 meV per atom in nine of ten, but about one magnetic run in fifty ended in another state."}, "notes": ["A learned potential took the relaxation's first steps, and DFT finished it. No distortion of lower symmetry was looked for, except any that an order of spins or orbitals brings, so the crystal may be unstable against one.", "The hull is built from a list of measured and predicted phases of these elements, in the same method. Most of those were relaxed by a learned potential and then loosely by DFT, which in a few left the potential's cell as it was.", "In our tests the cohesive energies of 22 transition metals missed by 0.4 eV per atom on average, and a compound carries its elements' errors in proportion.", "The states at the Fermi level are averaged over about 0.1 eV.", "A label such as Pd1 counts that element's sites, in the structure's order.", "The formation energy is relative to double hcp La, fcc Pd (ferromagnetic in r²SCAN, unlike the real metal; the moments lower that metal by about 10 meV per Pd atom) and black P (measured enthalpies usually start from red P or else from white P, which lies higher).", "Our list of phases has no other structure of this formula, so none was compared."], "caution": "Some of these results are doubtful; see the notes after them.", "structure": {"cell": {"a": 8.557, "c": 8.582}, "sites": [["La", "8c", 0.2473, 0.2473, 0], ["Pd", "2a", 0, 0, 0.0453], ["Pd", "2a", 0, 0, 0.4857], ["Pd", "4b", 0, 0.5, -0.001], ["Pd", "8d", 0.2794, 0, 0.7463], ["Pd", "8d", 0.2503, 0, 0.2566], ["P", "2a", 0, 0, 0.7684]], "relaxed_in": "r²SCAN", "before_relaxation": {"source": "a guess, made by putting other elements into another crystal's structure, and relaxing or resizing it with learned potentials", "space_group": "I4mm", "cell": {"a": 8.533, "c": 8.698}, "sites": [["La", "8c", 0.244, 0.244, 0], ["Pd", "2a", 0, 0, 0.1119], ["Pd", "2a", 0, 0, 0.4633], ["Pd", "4b", 0, 0.5, 0.0072], ["Pd", "8d", 0.2584, 0, 0.736], ["Pd", "8d", 0.2769, 0, 0.2635], ["P", "2a", 0, 0, 0.8391]]}}, "values": {"formation_energy_eV_per_atom": -0.875, "energy_above_hull_meV_per_atom": 0, "cohesive_energy_eV_per_atom": 4.89, "band_gap_eV": 0.0, "states_at_fermi_level_per_eV_per_atom": 0.22, "unenhanced_sommerfeld_coefficient_mJ_per_K2_per_mol_of_atoms": 0.52, "density_g_per_cm3": 9.85, "volume_Å3_per_atom": 18.48, "magnetic_order": "none", "dimensions_of_bonding": 3, "is_polar": true, "nearest_neighbours_Å": {"Pd–P": 2.38, "Pd–Pd": 2.81, "La–Pd": 3.01}, "neighbours": {"La": "12 Pd at 3.01 to 3.06 Å [cuboctahedron]", "Pd1, Pd2 and Pd4": "1 P at 2.38 to 2.43 Å, 4 Pd at 2.81 to 2.91 Å and 4 La at 3.02 to 3.06 Å", "Pd3 and Pd5": "8 Pd at 2.81 to 3.07 Å and 4 La at 3.01 to 3.05 Å [cuboctahedron]", "P": "6 Pd (1 at 2.38, 4 at 2.40 and 1 at 2.43 Å) [PPd₆ octahedron, angles 85 to 95°]"}, "lowest_mixture_of_other_formulas": [{"formula": "LaPd3", "space_group": "Pm-3m", "share_of_atoms": 0.588, "formation_energy_eV_per_atom": -0.82, "structure_is_from": "the Materials Project"}, {"formula": "La2Pd8P", "space_group": "Amm2", "share_of_atoms": 0.324, "formation_energy_eV_per_atom": -0.81, "structure_is_from": "OQMD"}, {"formula": "LaPdP", "space_group": "P6_3/mmc", "share_of_atoms": 0.088, "formation_energy_eV_per_atom": -1.442, "structure_is_from": "the Materials Project"}], "energy_above_that_mixture_meV_per_atom": -4}, "notes_on_the_results": {"notes": ["The crystal's relaxation moved far from the starting structure.", "No lower state came from starting with parallel spins."]}, "run_times": {"relaxation_and_ground_state": ["The learned potential PET-MAD, first guess at the structure, which DFT may not use (17 atoms): 10 s on 4 vCPUs (Intel Xeon).", "r²SCAN single point, 4 runs (17 atoms): from 21 s (3×3×3 k-mesh, spin-polarised) to 69 s (5×5×5 k-mesh, spin-polarised, light settings) on 4 vCPUs, summing to 3.2 min.", "r²SCAN single point (17 atoms, 9×9×9 k-mesh): 45 s on 16 vCPUs (Intel Xeon).", "r²SCAN relaxation (17 atoms, 5×5×5 k-mesh, 8 steps): 24 s on 16 vCPUs (AMD EPYC).", "r²SCAN single point with band energies (17 atoms, 192 k-points, bands at 94 k-points): 32 s on 16 vCPUs (AMD EPYC).", "Together these used 41 vCPU-minutes."]}}